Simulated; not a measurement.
{"series": "Ions by the loss of OSiMe3 from Sn(OSiMe3)X3, in the gas", "what_changes": "the ligand X", "about": "These values are gathered from the members' own records, and the series may have further members that aren't given here. A pair of members is compared in the methods that have both. The methods disagree on it if two put it in opposite orders, each by more than any stated margin, and it's otherwise too close to tell if one is within that margin. Signs are counted likewise. A percentage is null where the mean size is within the margin. Agreement between methods doesn't show that they're right.", "quantities": [{"quantity": "the threshold at 0 K of dissociative attachment, with the electron on what is lost, in eV", "methods_and_checks": ["A threshold is the least energy that an electron has to bring for the parts at rest, with no barrier or resonance calculated, and a negative one means that the step gives out energy. Single points in PySCF, in a triple-zeta basis with diffuse functions (quadruple zeta for CCSD(T)), on ωB97X-D3(BJ) structures, with a shared spin–orbit shift and, unless the value is vertical, zero-point energy. A member may never have been made. Each ion has the lowest form that any start reached. Other isomers weren't searched for, and may lie lower. Thresholds of attachment aren't checked against measurements."], "members": [{"member": "e⁻ + SnH3(OSiMe3) → SnH3 + OSiMe3⁻ (X = H)", "ωB97M-V": 1.13, "PBE0-D3(BJ)": 1.14, "r²SCAN-D4": 1.05, "B2GP-PLYP-D3(BJ)": 1.2, "CCSD(T)": 1.13}, {"member": "e⁻ + SnMe3(OSiMe3) → SnMe3 + OSiMe3⁻ (X = Me)", "ωB97M-V": 1.45, "PBE0-D3(BJ)": 1.43, "r²SCAN-D4": 1.33, "B2GP-PLYP-D3(BJ)": 1.49}, {"member": "e⁻ + SnCl3(OSiMe3) → SnCl3 + OSiMe3⁻ (X = Cl)", "ωB97M-V": 0.98, "PBE0-D3(BJ)": 0.96, "r²SCAN-D4": 0.85, "B2GP-PLYP-D3(BJ)": 1.03}], "agreement": {"margin": 0.05, "all methods": {"on_each_member's_sign": {"agree": 3, "disagree": 0}, "on_each_pair's_order": {"agree": 3, "disagree": 0}}, "PBE0-D3(BJ) against ωB97M-V": {"on_each_member's_sign": {"agree": 3, "disagree": 0}, "on_each_pair's_order": {"agree": 3, "disagree": 0}, "mean_difference": -0.01, "mean_absolute_difference_as_percent_of_the_mean_size": 1.4, "mean_absolute_difference_in_changes_between_members_as_percent_of_their_mean_size": 6.4}, "r²SCAN-D4 against ωB97M-V": {"on_each_member's_sign": {"agree": 3, "disagree": 0}, "on_each_pair's_order": {"agree": 3, "disagree": 0}, "mean_difference": -0.11, "mean_absolute_difference_as_percent_of_the_mean_size": 9.3, "mean_absolute_difference_in_changes_between_members_as_percent_of_their_mean_size": 10.6}, "B2GP-PLYP-D3(BJ) against ωB97M-V": {"on_each_member's_sign": {"agree": 3, "disagree": 0}, "on_each_pair's_order": {"agree": 3, "disagree": 0}, "mean_difference": 0.0533, "mean_absolute_difference_as_percent_of_the_mean_size": 4.5, "mean_absolute_difference_in_changes_between_members_as_percent_of_their_mean_size": 6.4}}}, {"quantity": "the threshold at 0 K of dissociative ionisation, in eV", "methods_and_checks": ["A threshold is the least energy that an electron has to bring for the parts at rest, with no barrier or resonance calculated, and a negative one means that the step gives out energy. Single points in PySCF, in a triple-zeta basis with diffuse functions (quadruple zeta for CCSD(T)), on ωB97X-D3(BJ) structures, with a shared spin–orbit shift and, unless the value is vertical, zero-point energy. A member may never have been made. Each ion has the lowest form that any start reached. Other isomers weren't searched for, and may lie lower. The check that follows covers only the members that are marked as within it. On 16 measured thresholds of dissociative ionisation (of halomethanes, three hydrides and three carbonyls), ωB97M-V is off by a mean of 0.25 eV (2.1%), which passes the limit of 3% that was set beforehand, as do its trends."], "members": [{"member": "e⁻ + SnH3(OSiMe3) → SnH3⁺ + OSiMe3 + 2 e⁻ (X = H)", "ωB97M-V": 11.59, "PBE0-D3(BJ)": 11.5, "r²SCAN-D4": 11.56, "B2GP-PLYP-D3(BJ)": 11.73, "CCSD(T)": 11.8}, {"member": "e⁻ + SnMe3(OSiMe3) → SnMe3⁺ + OSiMe3 + 2 e⁻ (X = Me)", "ωB97M-V": 10.64, "PBE0-D3(BJ)": 10.46, "r²SCAN-D4": 10.51, "B2GP-PLYP-D3(BJ)": 10.74}, {"member": "e⁻ + SnCl3(OSiMe3) → SnCl3⁺ + OSiMe3 + 2 e⁻ (X = Cl)", "ωB97M-V": 12.55, "PBE0-D3(BJ)": 12.39, "r²SCAN-D4": 12.4, "B2GP-PLYP-D3(BJ)": 12.67}], "agreement": {"margin": 0.05, "all methods": {"on_each_member's_sign": {"agree": 3, "disagree": 0}, "on_each_pair's_order": {"agree": 3, "disagree": 0}}, "PBE0-D3(BJ) against ωB97M-V": {"on_each_member's_sign": {"agree": 3, "disagree": 0}, "on_each_pair's_order": {"agree": 3, "disagree": 0}, "mean_difference": -0.143, "mean_absolute_difference_as_percent_of_the_mean_size": 1.2, "mean_absolute_difference_in_changes_between_members_as_percent_of_their_mean_size": 4.7}, "r²SCAN-D4 against ωB97M-V": {"on_each_member's_sign": {"agree": 3, "disagree": 0}, "on_each_pair's_order": {"agree": 3, "disagree": 0}, "mean_difference": -0.103, "mean_absolute_difference_as_percent_of_the_mean_size": 0.9, "mean_absolute_difference_in_changes_between_members_as_percent_of_their_mean_size": 6.3}, "B2GP-PLYP-D3(BJ) against ωB97M-V": {"on_each_member's_sign": {"agree": 3, "disagree": 0}, "on_each_pair's_order": {"agree": 3, "disagree": 0}, "mean_difference": 0.12, "mean_absolute_difference_as_percent_of_the_mean_size": 1.0, "mean_absolute_difference_in_changes_between_members_as_percent_of_their_mean_size": 2.1}}}, {"quantity": "the threshold at 0 K of dissociative attachment, with the electron on what remains, in eV", "methods_and_checks": ["A threshold is the least energy that an electron has to bring for the parts at rest, with no barrier or resonance calculated, and a negative one means that the step gives out energy. Single points in PySCF, in a triple-zeta basis with diffuse functions (quadruple zeta for CCSD(T)), on ωB97X-D3(BJ) structures, with a shared spin–orbit shift and, unless the value is vertical, zero-point energy. A member may never have been made. Each ion has the lowest form that any start reached. Other isomers weren't searched for, and may lie lower. Thresholds of attachment aren't checked against measurements."], "members": [{"member": "e⁻ + SnH3(OSiMe3) → SnH3⁻ + OSiMe3 (X = H)", "ωB97M-V": 2.17, "PBE0-D3(BJ)": 2.04, "r²SCAN-D4": 1.98, "B2GP-PLYP-D3(BJ)": 2.34, "CCSD(T)": 2.3}, {"member": "e⁻ + SnMe3(OSiMe3) → SnMe3⁻ + OSiMe3 (X = Me)", "ωB97M-V": 2.78, "PBE0-D3(BJ)": 2.7, "r²SCAN-D4": 2.59, "B2GP-PLYP-D3(BJ)": 2.89}, {"member": "e⁻ + SnCl3(OSiMe3) → SnCl3⁻ + OSiMe3 (X = Cl)", "ωB97M-V": -0.21, "PBE0-D3(BJ)": -0.29, "r²SCAN-D4": -0.35, "B2GP-PLYP-D3(BJ)": -0.14}], "agreement": {"margin": 0.05, "all methods": {"on_each_member's_sign": {"agree": 3, "disagree": 0}, "on_each_pair's_order": {"agree": 3, "disagree": 0}}, "PBE0-D3(BJ) against ωB97M-V": {"on_each_member's_sign": {"agree": 3, "disagree": 0}, "on_each_pair's_order": {"agree": 3, "disagree": 0}, "mean_difference": -0.0967, "mean_absolute_difference_as_percent_of_the_mean_size": 5.6, "mean_absolute_difference_in_changes_between_members_as_percent_of_their_mean_size": 1.7}, "r²SCAN-D4 against ωB97M-V": {"on_each_member's_sign": {"agree": 3, "disagree": 0}, "on_each_pair's_order": {"agree": 3, "disagree": 0}, "mean_difference": -0.173, "mean_absolute_difference_as_percent_of_the_mean_size": 10.1, "mean_absolute_difference_in_changes_between_members_as_percent_of_their_mean_size": 1.7}, "B2GP-PLYP-D3(BJ) against ωB97M-V": {"on_each_member's_sign": {"agree": 3, "disagree": 0}, "on_each_pair's_order": {"agree": 3, "disagree": 0}, "mean_difference": 0.117, "mean_absolute_difference_as_percent_of_the_mean_size": 6.8, "mean_absolute_difference_in_changes_between_members_as_percent_of_their_mean_size": 3.3}}}]}